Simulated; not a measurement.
{"formula": "V2Mn3CoSi2", "space_group": "R3m", "property": "relaxed structure and formation energy", "method": {"name": "r²SCAN", "program": "dft", "known_error": "On alloys and other crystals with few anions or none in our tests, it missed measured formation enthalpies by 0.05 eV per atom and volumes by 1.5% on average. Its competing phases and elements may have used any of our builds. Put on one zero, their energies agreed within 0.13 meV per atom in nine of ten, but about one magnetic run in fifty ended in another state."}, "notes": ["A learned potential took the relaxation's first steps, and DFT finished it. No distortion of lower symmetry was looked for, except any that an order of spins or orbitals brings, so the crystal may be unstable against one.", "The hull is built from a list of measured and predicted phases of these elements, in the same method. Most of those were relaxed by a learned potential and then loosely by DFT, which in a few left the potential's cell as it was.", "In our tests the cohesive energies of 22 transition metals missed by 0.4 eV per atom on average, and a compound carries its elements' errors in proportion.", "A label such as V1 counts that element's sites, in the structure's order.", "Our list of phases has no other structure of this formula, so none was compared.", "r²SCAN puts the magnetic metals Cr, Fe and Co too low in energy beside many of their compounds, so one that has been made can seem unstable, most of all where that element is among its competing phases. In our tests, the formation energies of CoSb, Co₂P, Zr₂Co, HfCo₂, FeGe, FeSi and Cr₃Si lay about 0.1 to 0.2 eV per atom above measured ones, but those of Pt's alloys with Cr or Fe (CrPt₃, FePt, FePt₃ and Fe₃Pt) lay about as far below."], "caution": "Some of these results are doubtful; see the notes after them.", "structure": {"cell": {"a": 3.958, "c": 19.382}, "sites": [["V", "3a", 0, 0, 0], ["V", "3a", 0, 0, 0.4962], ["Mn", "3a", 0, 0, 0.1217], ["Mn", "3a", 0, 0, 0.37], ["Mn", "3a", 0, 0, 0.8742], ["Co", "3a", 0, 0, 0.6225], ["Si", "3a", 0, 0, 0.2461], ["Si", "3a", 0, 0, 0.7486]], "relaxed_in": "r²SCAN", "before_relaxation": {"source": "a guess, made by putting other elements into another crystal's structure, and relaxing or resizing it with learned potentials", "space_group": "R3m", "cell": {"a": 3.956, "c": 19.403}, "sites": [["V", "3a", 0, 0, 0], ["V", "3a", 0, 0, 0.4962], ["Mn", "3a", 0, 0, 0.1219], ["Mn", "3a", 0, 0, 0.3705], ["Mn", "3a", 0, 0, 0.8736], ["Co", "3a", 0, 0, 0.6223], ["Si", "3a", 0, 0, 0.2463], ["Si", "3a", 0, 0, 0.7485]]}}, "values": {"formation_energy_eV_per_atom": -0.429, "energy_above_hull_meV_per_atom": 14, "cohesive_energy_eV_per_atom": 4.57, "band_gap_eV": 0.0, "states_at_fermi_level_per_eV_per_atom": 0.06, "unenhanced_sommerfeld_coefficient_mJ_per_K2_per_mol_of_atoms": 0.14, "density_g_per_cm3": 7.23, "volume_Å3_per_atom": 10.96, "magnetic_order": "none", "dimensions_of_bonding": 3, "is_polar": true, "nearest_neighbours_Å": {"V–Mn": 2.36, "Mn–Si": 2.4, "Co–Si": 2.43}, "neighbours": {"V1": "5 Mn (1 at 2.36, 3 at 2.39 and 1 at 2.44 Å), 3 Co at 2.44 Å and 6 Si (3 at 2.78 and 3 at 2.84 Å)", "V2": "7 Mn (3 at 2.42, 3 at 2.44 and 1 at 2.45 Å), 1 Co at 2.45 Å and 6 Si (3 at 2.77 and 3 at 2.80 Å)", "Mn1": "4 V (1 at 2.36 and 3 at 2.42 Å), 4 Si at 2.41 Å and 6 Mn (3 at 2.82 and 3 at 2.83 Å)", "Mn2": "4 V (3 at 2.39 and 1 at 2.45 Å), 4 Si (1 at 2.40 and 3 at 2.45 Å), 3 Co at 2.77 Å and 3 Mn at 2.82 Å", "Mn3": "4 Si (3 at 2.40 and 1 at 2.43 Å), 4 V at 2.44 Å, 3 Co at 2.78 Å and 3 Mn at 2.83 Å", "Co": "4 Si (3 at 2.43 and 1 at 2.44 Å), 4 V (3 at 2.44 and 1 at 2.45 Å) and 6 Mn (3 at 2.77 and 3 at 2.78 Å)", "Si1": "5 Mn (4 at 2.40 and 1 at 2.41 Å), 3 Co at 2.43 Å and 6 V (3 at 2.80 and 3 at 2.84 Å)", "Si2": "7 Mn (3 at 2.41, 1 at 2.43 and 3 at 2.45 Å), 1 Co at 2.44 Å and 6 V (3 at 2.77 and 3 at 2.78 Å)"}, "shortest_distances_of_other_pairs_Å": {"V–V": 3.9, "Si–Si": 3.92, "Co–Co": 3.96}, "lowest_mixture_of_other_formulas": [{"formula": "Mn2VSi", "space_group": "Fm-3m", "share_of_atoms": 0.531, "formation_energy_eV_per_atom": -0.402, "structure_is_from": "the Materials Project"}, {"formula": "V5Si3", "space_group": "I4/mcm", "share_of_atoms": 0.188, "formation_energy_eV_per_atom": -0.622, "structure_is_from": "the Materials Project"}, {"formula": "Co2MnSi", "space_group": "Fm-3m", "share_of_atoms": 0.188, "formation_energy_eV_per_atom": -0.49, "structure_is_from": "the Materials Project"}, {"formula": "Mn2Co", "space_group": "I4/mmm", "share_of_atoms": 0.094, "formation_energy_eV_per_atom": -0.227, "structure_is_from": "our own calculations"}], "energy_above_that_mixture_meV_per_atom": 14}, "notes_on_the_results": {"notes": ["The states at the Fermi level are averaged over about 0.1 eV. Its bands overlap so little that this average may be what gives it most of them, so they and the Sommerfeld coefficient are only rough.", "The formation energy is relative to bcc V, antiferromagnetic δ-Mn (lower in r²SCAN than its usual form), ferromagnetic fcc Co (lower in r²SCAN than its usual form) and diamond Si.", "The relaxed crystal is itself among the listed phases, one built by analogy with a form of V₂Mn₃CoGa₂.", "No lower state came from starting with parallel or opposed spins.", "It has no gap, as the valence and conduction bands overlap, by at least 0.12 eV.", "Its bands, in r²SCAN, touch or overlap only slightly, and that functional can close a real gap."]}, "run_times": {"relaxation_and_ground_state": ["The learned potential PET-OMat, first guess at the structure, which DFT may not use (8 atoms): 7 s on 4 vCPUs (AMD EPYC).", "r²SCAN single point, 22 runs: from 10 s (8 atoms, 392 k-points, light settings) to 41 s (16 atoms, 196 k-points, spin-polarised, light settings) on 4 vCPUs (AMD EPYC), summing to 9.4 min.", "r²SCAN single point, 3 runs (16 atoms, 196 k-points, spin-polarised, light settings): 17 to 23 s each on 16 vCPUs (AMD EPYC), summing to 61 s.", "r²SCAN relaxation (8 atoms, 500 k-points, 6 steps): 24 s on 4 vCPUs (AMD EPYC).", "r²SCAN relaxation, 4 runs (8 atoms, 392 k-points, spin-polarised): from 18 s to 34 s (both of those: 10 steps) on 16 vCPUs (AMD EPYC), summing to 98 s.", "r²SCAN single point (8 atoms, 392 k-points, spin-polarised, light settings): 43 s on 4 vCPUs (AMD EPYC).", "r²SCAN single point with band energies, 2 runs (8 atoms, 500 k-points): 14 s (bands at 8 k-points) and 32 s (bands at 266 k-points) on 4 vCPUs (AMD EPYC).", "r²SCAN single point with band energies (8 atoms, 500 k-points, bands at 836 k-points): 17 s on 16 vCPUs (AMD EPYC).", "Together these used 93 vCPU-minutes."]}}